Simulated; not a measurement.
{"formula": "Ba", "space_group": "Im-3m", "property": "sound speeds, the Debye temperature, and rough estimates of the thermal conductivity", "method": {"name": "Christoffel's equation for sound, starting from the crystal as relaxed in LAK", "program": "VASP 6.6.1", "run_in": "LAK", "by_quantity": ["Debye temperature, longitudinal speed of sound, transverse speed of sound: LAK, from the elastic constants"], "in_general": "The elastic constants, from strained cells in the ground state's own method, give the speeds and the Debye temperature. Cahill's model gives the conductivity of a glass, and Slack's formula a rough one for the crystal, with no scattering calculated and the anharmonicity guessed from Poisson's ratio. In our test on 51 measured crystals, with r²SCAN's elastic constants, Slack's was typically off by a factor of 2.6, either way. The ground state's own program gives the stresses. Our own scripts fit the elastic constants to them, and apply the published formulas."}, "values": {"longitudinal_sound_speed_of_a_polycrystal_in_km/s": 2.23, "shear_sound_speed_of_a_polycrystal_in_km/s": 1.27, "Debye_mean_of_the_sound_speeds_in_km/s": 1.38, "highest_sound_speed_in_any_direction_in_km/s": 2.5, "lowest_sound_speed_in_any_direction_in_km/s": 0.9, "acoustic_impedance_of_a_polycrystal_in_MRayl": 7.4, "Debye_temperature_from_the_elastic_constants_in_K": 100, "least_lattice_thermal_conductivity_at_300_K_by_Cahill's_model_in_W/(m_K)": 0.16, "lattice_thermal_conductivity_at_300_K_by_Slack's_formula_in_W/(m_K)": null}, "structure": {"cell": {"a": 5.158}, "sites": [["Ba", "2a", 0, 0, 0]], "relaxed_in": "LAK", "starting_structure": "a measured one from the Crystallography Open Database"}, "notes_on_the_results": {"notes": ["Sound, from the elastic constants by VASP's LAK: in a polycrystal 2.23 km/s lengthwise and 1.27 in shear, from a bulk modulus of 9.4 GPa, a shear modulus of 5.4 GPa and a density of 3.32 g/cm³. Its acoustic impedance is 7.4 MRayl.", "The three waves' speeds in km/s are 1.97, 1.61 and 1.61 along a. Over all directions they range from 0.90 to 2.50.", "Debye temperature: 100 K, from a mean speed of 1.38 km/s, which is over the single crystal's directions and weights the slowest waves most.", "Cahill's model gives 0.16 W/(m K) at 300 K for the conductivity that its lattice would have as a glass, which is roughly the least that it could have.", "In LAK it is a metal, whose electrons carry and scatter heat, so Slack's estimate is left out."]}, "run_times": {"this_calculation": ["The learned potential PET-OMat, finite-difference Hessian to precondition DFT's relaxation, 2 runs (1 atom): 1 s each on 4 vCPUs (AMD EPYC).", "VASP, LAK relaxation in a fixed cell for the elastic constants, 2 runs (1 atom, 18×18×18 k-mesh, 1 step): 95 s to 1.8 min each on 16 vCPUs.", "Together these used 55 vCPU-minutes."]}}